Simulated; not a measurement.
{"formula": "GaS2", "space_group": "P-1", "property": "Seebeck coefficient against doping and temperature", "of": {"carriers": "holes"}, "method": {"name": "Boltzmann equation at a constant relaxation time, on HSE06's bands with spin–orbit coupling, as our own script fitted them to its levels and r²SCAN's", "program": "The DFT code and BoltzTraP2 26.3.1", "known_error": "In our only tests with gaps over 1 eV in r²SCAN, on three oxides and TiCoSb, whose gaps reach 2.2 eV, it fell short of all 14 measured coefficients, typically by a third."}, "notes": ["BoltzTraP2 interpolated the bands from 674 k-points that symmetry leaves distinct, and misses further points near the edges by about 1 meV.", "Each mass is that of one parabolic band with as many holes and the same conductivity or Seebeck coefficient.", "The values without an axis are for grains of all orientations side by side. In so low a symmetry the axes are the conductivity's principal ones, which are found anew at each doping and temperature.", "While one sign of carrier conducts, the coefficient depends on how the relaxation time changes with energy, and not on its length. The second set of values has scattering in proportion to the density of states, which in doped crystals missed measurements by more, nearly always falling short, and sometimes had the wrong sign.", "Doping only moves the Fermi level in the static crystal's bands, which is crude at 10²¹ per cm³. Phonon drag and polarons are left out, and whether the crystal can be so doped or so heated isn't calculated.", "The remaining notes are on the crystal's structure and ground state.", "The gap in r²SCAN+rVV10 is typically 20 to 30% too narrow, by our tests."], "caution": "Some of these results are doubtful; see the notes after them.", "structure": {"cell": {"a": 3.68, "b": 5.008, "c": 7.489, "alpha": 101.25, "beta": 96.86, "gamma": 96.01}, "sites": [["Ga", "2i", 0.21, 0.4938, 0.3301], ["S", "2i", 0.1502, 0.6793, 0.0863], ["S", "2i", 0.3166, 0.775, 0.6267]], "relaxed_in": "r²SCAN+rVV10", "starting_structure": "a calculated one from the Alexandria database"}, "values": {"net_doping_per_cm3": [1e+18, 1e+19, 1e+20, 1e+21], "seebeck_coefficient_microvolt_per_K": {"300 K": [695, 497, 302, 124], "600 K": [766, 568, 370, 174], "900 K": [796, 598, 399, 200]}, "seebeck_coefficient_with_scattering_by_density_of_states_microvolt_per_K": {"300 K": [630, 432, 241, 93], "600 K": [745, 547, 351, 175], "900 K": [804, 605, 408, 220]}, "seebeck_coefficient_by_axis_microvolt_per_K": {"best conducting": {"300 K": [706, 508, 314, 138], "600 K": [781, 583, 384, 188], "900 K": [809, 611, 412, 213]}, "second": {"300 K": [672, 473, 277, 97], "600 K": [735, 537, 339, 144], "900 K": [769, 571, 373, 179]}, "third": {"300 K": [696, 498, 301, 115], "600 K": [753, 554, 356, 156], "900 K": [774, 575, 376, 170]}}, "conductivity_over_relaxation_time_1e18_per_ohm_m_s": {"300 K": [0.011, 0.1, 1.0, 9.3], "600 K": [0.0086, 0.086, 0.85, 7.9], "900 K": [0.0075, 0.075, 0.74, 7.0]}, "conductivity_over_relaxation_time_by_axis_1e18_per_ohm_m_s": {"best conducting": {"300 K": [0.017, 0.17, 1.7, 17], "600 K": [0.016, 0.16, 1.6, 15], "900 K": [0.015, 0.15, 1.5, 14]}, "second": {"300 K": [0.0086, 0.086, 0.83, 6.2], "600 K": [0.0056, 0.056, 0.55, 4.6], "900 K": [0.0042, 0.042, 0.42, 3.7]}, "third": {"300 K": [0.0056, 0.056, 0.56, 5.0], "600 K": [0.0044, 0.044, 0.43, 3.9], "900 K": [0.0035, 0.035, 0.35, 3.1]}}, "fermi_level_below_the_valence_band_top_eV": {"300 K": [-0.14, -0.08, -0.02, 0.06], "600 K": [-0.35, -0.23, -0.11, 0.03], "900 K": [-0.56, -0.39, -0.21, -0.01]}, "conductivity_mass_in_electron_masses": {"300 K": [2.7, 2.7, 2.7, 3.0], "600 K": [3.3, 3.3, 3.3, 3.6], "900 K": [3.8, 3.8, 3.8, 4.0]}, "seebeck_mass_in_electron_masses": {"300 K": [4.8, 4.8, 4.8, 4.7], "600 K": [4.1, 4.1, 4.1, 3.8], "900 K": [3.5, 3.5, 3.4, 3.2]}, "highest_power_factor_over_relaxation_time_1e10_W_per_m_K2_s": {"300 K": 15, "600 K": 24, "900 K": 28}, "doping_at_that_power_factor_per_cm3": {"300 K": 6e+20, "600 K": 9e+20, "900 K": 1e+21}, "seebeck_coefficient_at_that_power_factor_microvolt_per_K": {"300 K": 157, "600 K": 181, "900 K": 200}, "gap_of_these_bands_eV": 2.16}, "ground_state": {"method": "r²SCAN+rVV10", "program": "dft", "energy_above_hull_meV_per_atom": 118, "magnetic_order": "none"}, "notes_on_the_results": {"notes": ["The bands are r²SCAN's, corrected by a fit to HSE06's own levels at 77 k-points. Near the edges the fit misses a point that is left out of it by about 4 meV, on average.", "The bands have a gap of 2.16 eV, against a gap of 1.42 eV in r²SCAN with spin–orbit coupling.", "Within 0.3 eV of their top, the valence bands have maxima at a point near k = (0.1, 0.33, −0.03) (2 valleys). Here k is in the reciprocal axes of the conventional cell. Valleys with a barrier of under 15 meV between them count as one.", "The highest power factor is sought among the dopings of 10¹⁷ to 10²¹ per cm³ that give the coefficient the carriers' own sign, and leave the Fermi level within 0.5 eV of the gap. At 900 K it is still rising at one of those limits."]}, "run_times": {"this_property": ["r²SCAN single point, 2 runs (6 atoms): 6 s (72 k-points) and 11 s (280 k-points) on 4 vCPUs (AMD EPYC).", "r²SCAN single point with band energies, 3 runs (6 atoms, 72 k-points): from 6 s (bands at 15 k-points) to 14 s (bands at 236 k-points) on 4 vCPUs (AMD EPYC), summing to 27 s.", "r²SCAN+SOC single point with band energies, 8 runs (6 atoms, 72 k-points): from 6 s (bands at 14 k-points) to 12 s (bands at 152 k-points) on 16 vCPUs (AMD EPYC), summing to 76 s.", "Gaussian-process model of a hybrid's correction to the bands, 3 runs: 1 s each on 4 vCPUs, summing to 3 s.", "HSE06+SOC single point with band energies, 2 runs (6 atoms, 72 k-points, light settings): 53 s (bands at 22 k-points) and 59 s (bands at 17 k-points) on 16 vCPUs.", "BoltzTraP2, band interpolation and Boltzmann transport (6 atoms, 4 bands, 674 irreducible k-points): 9 s on 4 vCPUs (Intel Xeon).", "BoltzTraP2, band interpolation and search for valleys (6 atoms, 4 bands, 674 irreducible k-points): 7 s on 4 vCPUs (Intel Xeon).", "Together these used 54 vCPU-minutes."]}}